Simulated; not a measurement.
{"material": "amorphous Sn₅₄In₂₉Ge₁₇ oxide", "family": "amorphous oxide semiconductors", "design": {"base": "Sn", "second": "Ge", "second_percent": 17, "third": "In", "third_percent": 29, "fourth": null, "fourth_percent": 0}, "nominal_atomic_percent": {"Ge": 5.95, "In": 10.16, "O": 64.97, "Sn": 18.91}, "method": "One cell of this glass, which learned potentials quenched from the melt and DFT then relaxed. One cell's values scatter about the glass's. Springs kept the hot anions from pairing. So fast a quench leaves more disorder than a real glass has, and the composition may really crystallise or unmix. VASP then calculated the cells in r²SCAN+rVV10 at one k-point, without spin. A cell counts as relaxed if no force is over 0.15 eV/Å. A learned potential proposes how the ions follow a strain or a field, and directions in which it slides are pinned. That can leave one cell's modulus a fifth too high. The moduli are Voigt's averages, an upper bound. Neighbours are counted within 1.32 times the cation's usual distance to its three nearest anions, and their means are over the cations. The mean bond length averages each kind of bond's median. The formation energy is from the elements' crystals and molecules, whose runs had their own cutoff and k-meshes, with no correction. The electrons' responses are plain r²SCAN's. The spectrum is of independent electrons on a finer mesh, with the empty bands raised by HSE06's shift. Tauc's line is fitted where α is 30,000 to 200,000 per cm, and no gap is given where it ends well below the cells' lowest transitions. The index is at 633 nm, from ε∞ in a finite field, with that spectrum's dispersion.", "check_against_measurements": {"summary": "Against measurements on dense films and bulk glasses of oxides and oxynitrides, this method's mean error, and its root-mean-square error in a change, were: density 1% low and 5% (45 cases); Young's modulus 18% low and 21% (29 cases); index 1% high and 3% (34 cases); dielectric constant κ 3% low and 37% (76 cases); Tauc gap 13% low and 23% (31 cases, and 1 with no value). Over amorphous materials of all sorts, they were 1% high and 2% for 50 bond lengths, and 1% high and 13% for 53 coordination numbers. No formation energy or thermal conductivity was compared.", "properties": {"density": {"bar": "met", "least_change_taken_as_resolved": "12%"}, "Young's modulus": {"bar": "missed, with an error in a change of 21% (23% among films), against a bar of 11% and 64% for predicting no change", "least_change_taken_as_resolved": "26%"}, "refractive index": {"bar": "missed, with an error in a change of 4.1% among films, against a bar of 3.5% and 19% for predicting no change", "least_change_taken_as_resolved": "7%"}, "dielectric constant κ": {"bar": "missed, with an error in a change of 37% (45% among films), against a bar of 15% and 90% for predicting no change", "least_change_taken_as_resolved": "57%"}, "mean bond length": {"bar": "missed, with an error in a change of 2.7% among films, against a bar of 2% and 22% for predicting no change", "least_change_taken_as_resolved": "4%"}, "mean coordination number": {"bar": "missed, with an error in a change of 13% (15% among films), against a bar of 10% and 69% for predicting no change", "least_change_taken_as_resolved": "17%"}}}, "atoms_in_the_cell": {"Ge": 6, "In": 10, "O": 65, "Sn": 19}, "density_g_per_cm3": 6.49, "youngs_modulus_gpa": 121.524, "mean_coordination": 5.714, "mean_bond_length_angstrom": 2.058, "formation_energy_ev_per_atom": -1.758, "bulk_modulus_gpa": 106.518, "shear_modulus_gpa": 46.388, "failures": [], "structure_from_the_learned_potential": {"cubic_cell_side_angstrom": 10.782, "positions_angstrom": {"Ge": [[2.038, 3.752, 10.262], [10.755, 6.756, 5.484], [6.409, 6.276, 6.613], [4.226, 5.821, 9.0], [1.61, 6.97, 10.251], [5.179, 0.58, 2.877]], "In": [[2.588, 0.309, 10.303], [4.001, 8.899, 8.068], [7.591, 9.341, 7.365], [0.487, 9.398, 7.689], [1.323, 4.435, 7.396], [3.191, 6.796, 4.958], [0.3, 2.034, 2.182], [4.047, 7.408, 1.731], [3.543, 3.443, 2.974], [6.659, 8.743, 4.083]], "O": [[1.056, 9.84, 4.033], [5.632, 2.88, 9.135], [1.947, 2.271, 3.437], [10.179, 5.802, 1.34], [0.004, 2.921, 6.474], [7.64, 6.28, 8.038], [3.06, 9.196, 0.749], [5.803, 5.403, 9.848], [8.683, 2.946, 8.854], [5.426, 7.136, 3.371], [6.809, 7.927, 6.028], [3.236, 2.314, 10.448], [9.03, 0.092, 0.938], [10.51, 0.217, 6.462], [4.999, 4.721, 1.856], [7.594, 0.794, 7.486], [0.018, 6.813, 3.703], [5.113, 3.622, 4.337], [0.574, 8.268, 9.712], [2.238, 10.064, 8.51], [2.529, 0.61, 5.982], [5.273, 10.296, 4.581], [4.688, 1.968, 1.791], [2.53, 3.454, 5.847], [2.695, 5.357, 3.47], [3.5, 4.721, 7.823], [9.864, 5.403, 6.117], [2.045, 6.691, 1.174], [1.147, 5.421, 9.561], [8.3, 2.559, 5.839], [1.2, 3.001, 8.932], [10.569, 3.988, 3.521], [5.496, 10.142, 7.293], [3.182, 7.265, 9.418], [8.335, 5.367, 10.275], [2.983, 8.293, 3.409], [7.43, 5.566, 5.076], [1.599, 3.764, 1.253], [3.411, 0.126, 3.021], [3.56, 4.758, 10.415], [4.867, 5.817, 5.596], [7.964, 10.268, 5.33], [0.002, 8.742, 1.481], [6.253, 4.455, 7.099], [5.094, 6.993, 7.898], [8.466, 8.154, 0.387], [3.141, 8.532, 6.158], [4.557, 10.558, 9.718], [8.71, 8.774, 3.499], [9.72, 2.914, 0.899], [7.163, 3.188, 0.42], [1.131, 0.42, 1.035], [10.318, 1.233, 4.026], [5.967, 9.984, 2.044], [1.513, 6.288, 6.212], [6.58, 1.43, 3.552], [9.978, 0.766, 9.302], [7.694, 6.212, 2.166], [5.262, 1.926, 6.584], [9.344, 9.114, 8.502], [7.82, 3.852, 3.145], [10.362, 8.404, 5.97], [6.888, 0.633, 10.128], [6.758, 8.807, 9.233], [5.619, 7.76, 0.411]], "Sn": [[8.529, 4.493, 1.33], [4.481, 3.81, 6.256], [0.976, 5.338, 2.481], [8.983, 4.13, 4.809], [6.022, 9.731, 0.093], [9.843, 9.538, 10.479], [1.249, 1.896, 5.253], [9.499, 1.681, 7.482], [1.737, 9.585, 2.164], [3.21, 9.987, 4.814], [6.805, 1.181, 5.472], [5.711, 1.003, 8.428], [9.903, 10.101, 4.636], [7.261, 4.305, 8.829], [5.064, 3.323, 0.281], [7.194, 7.018, 10.002], [8.583, 1.666, 10.578], [9.332, 7.478, 2.14], [6.22, 5.223, 3.478]]}}, "structure_relaxed_by_dft": {"cubic_cell_side_angstrom": 10.768, "positions_angstrom": {"Ge": [[2.036, 3.74, 10.246], [10.717, 6.756, 5.489], [6.404, 6.274, 6.588], [4.226, 5.813, 8.984], [1.618, 6.967, 10.244], [5.171, 0.573, 2.872]], "In": [[2.592, 0.307, 10.291], [4.009, 8.885, 8.054], [7.595, 9.318, 7.343], [0.504, 9.395, 7.665], [1.291, 4.445, 7.393], [3.17, 6.789, 4.969], [0.302, 2.016, 2.17], [4.051, 7.378, 1.726], [3.533, 3.428, 2.979], [6.647, 8.743, 4.053]], "O": [[1.046, 9.837, 4.028], [5.643, 2.875, 9.135], [1.941, 2.252, 3.435], [10.171, 5.794, 1.332], [10.748, 2.926, 6.474], [7.645, 6.277, 8.017], [3.059, 9.168, 0.736], [5.804, 5.397, 9.833], [8.664, 2.937, 8.849], [5.425, 7.135, 3.355], [6.795, 7.928, 5.996], [3.238, 2.306, 10.437], [9.023, 0.091, 0.961], [10.5, 0.229, 6.448], [4.98, 4.725, 1.861], [7.589, 0.79, 7.488], [0.008, 6.802, 3.705], [5.116, 3.585, 4.338], [0.59, 8.268, 9.694], [2.251, 10.059, 8.491], [2.531, 0.629, 5.962], [5.253, 10.296, 4.581], [4.688, 1.961, 1.784], [2.503, 3.459, 5.844], [2.677, 5.338, 3.492], [3.481, 4.722, 7.807], [9.844, 5.387, 6.129], [2.048, 6.675, 1.186], [1.154, 5.416, 9.547], [8.264, 2.563, 5.845], [1.197, 2.985, 8.909], [10.556, 3.984, 3.526], [5.496, 10.131, 7.279], [3.197, 7.26, 9.415], [8.328, 5.345, 10.259], [2.971, 8.269, 3.411], [7.433, 5.563, 5.071], [1.593, 3.759, 1.255], [3.398, 0.109, 2.997], [3.567, 4.747, 10.4], [4.861, 5.8, 5.549], [7.951, 10.268, 5.317], [0.012, 8.723, 1.473], [6.231, 4.453, 7.088], [5.09, 6.977, 7.86], [8.467, 8.148, 0.374], [3.108, 8.531, 6.164], [4.562, 10.544, 9.722], [8.7, 8.773, 3.48], [9.724, 2.919, 0.887], [7.149, 3.177, 0.457], [1.125, 0.408, 1.025], [10.278, 1.247, 4.01], [5.958, 9.954, 2.043], [1.495, 6.301, 6.229], [6.593, 1.414, 3.536], [9.982, 0.772, 9.31], [7.683, 6.208, 2.16], [5.242, 1.926, 6.593], [9.345, 9.124, 8.49], [7.812, 3.848, 3.143], [10.327, 8.41, 5.963], [6.893, 0.626, 10.124], [6.759, 8.788, 9.206], [5.627, 7.735, 0.408]], "Sn": [[8.524, 4.487, 1.332], [4.46, 3.802, 6.248], [0.974, 5.33, 2.483], [8.97, 4.113, 4.808], [6.031, 9.704, 0.088], [9.846, 9.539, 10.467], [1.229, 1.902, 5.251], [9.486, 1.673, 7.488], [1.743, 9.565, 2.159], [3.193, 9.975, 4.805], [6.779, 1.183, 5.466], [5.712, 0.998, 8.426], [9.879, 10.103, 4.621], [7.254, 4.304, 8.802], [5.063, 3.327, 0.287], [7.2, 7.004, 9.982], [8.574, 1.666, 10.584], [9.321, 7.47, 2.131], [6.205, 5.218, 3.482]]}}, "run_times": ["melt and quench on the learned potential PET-MAD-S 1.6 (with VASP's single points, to correct its pressure), 6 runs (97 to 100 atoms): 3,370 to 5,799 s each on 16 vCPUs (AMD EPYC, Intel Xeon).", "r²SCAN+rVV10 relaxation in VASP, 6 runs (97 to 100 atoms): 1,135 to 2,922 s each on 16 vCPUs (AMD EPYC, Intel Xeon).", "r²SCAN response to a field in VASP, 4 runs (100 atoms): 2,249 to 4,395 s each on 16 vCPUs (AMD EPYC, Intel Xeon).", "r²SCAN+rVV10 force constants in VASP, 4 runs (100 atoms): 1,810 to 2,581 s each on 16 vCPUs (AMD EPYC).", "r²SCAN+rVV10 elastic constants in VASP, 5 runs (97 to 100 atoms): 2,011 to 4,387 s each on 16 vCPUs (AMD EPYC, Intel Xeon).", "HSE06 levels in VASP, 4 runs (100 atoms): 352 to 425 s each on 16 vCPUs (AMD EPYC).", "r²SCAN optical spectrum in VASP, 4 runs (100 atoms): 1,879 to 2,712 s each on 16 vCPUs (AMD EPYC, Intel Xeon).", "r²SCAN+rVV10 elastic constants in VASP, with no result: 3,032 s on 16 vCPUs (AMD EPYC)."]}